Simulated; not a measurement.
{"title": "On fluorinated wurtzite ZnO(10-10), with 11.9 F per nm², Sn(CH₃)₄ hands one CH₃ to one Zn atom, and leaves with one of the surface's halogen atoms", "sort": "barrier of a ligand exchange", "process": "A model of a step in thermal atomic layer etching. Materials and reagents are varied systematically, so this pair needn't be a known or workable etch.", "equation": "F* + Sn(CH₃)₄ → CH₃* + SnF(CH₃)₃", "notation": "A star marks what is bound to the surface. Each gas is the one written molecule, though some would condense or form dimers, as those of Al and Ga do strongly.", "surface": "fluorinated wurtzite ZnO(10-10), with 11.9 F per nm². The reacting atom is one of the top Zn atoms, chosen for its bonds to F. It starts with 4 F and 1 O as neighbours, of which no F is terminal. Only paths that hand the ligand to that atom were searched.", "series": [{"series": "On fluorides and fluorinated surfaces, Sn(CH₃)₄ hands one CH₃ to a metal atom, and leaves with one of the surface's halogen atoms", "what_changes": "the surface", "here": "fluorinated wurtzite ZnO(10-10), with 11.9 F per nm²"}, {"series": "On fluorinated wurtzite ZnO(10-10), with 11.9 F per nm², a reagent hands one CH₃ to one Zn atom, and leaves with one of the surface's halogen atoms", "what_changes": "the reagent", "here": "Sn(CH₃)₄"}], "method": {"slab": "The slab was cut from the bulk crystal, with 4 bilayers, of which the lowest 2 are held. Some of the top layer's O were each exchanged for two F, at places that were sought with the learned potential PET-MAD and ranked in r²SCAN+rVV10. That layer is an oxyfluoride, with about a quarter of the F below the surface. Its back has the same ending, which is held too. For this record DFT relaxed all but the 72 held atoms of the slab's 144 (Zn₆₄O₄₈F₃₂), in a periodic cell of 12.23 by 12.23 Å at 116° (1.34 nm²) that is 30 Å high.", "dft": "Plane-wave PAW DFT, with a cutoff of 570 eV (around which the plane waves fade out), the Γ point alone, Gaussian smearing of 0.02 eV and a dipole correction. Each gas is one molecule in a box, at the same cutoff. Structures were converged on r²SCAN+rVV10's own forces, to 0.03 eV/Å unless a doubt says otherwise, by our optimiser, in which a learned potential only chooses the next point. Each energy is then a single point with a search for lower electronic states, magnetic ones included. The values in HSE06-D3(BJ), rev-vdW-DF2 and RPBE are such single points on r²SCAN+rVV10's structures, and not those methods' own minima or saddles. RPBE has no dispersion term, so can put a state that dispersion binds, as it does a large adsorbed molecule, far too high.", "search": "Paths were searched with the potential PET-MAD (PET-MAD-S 1.6, learned from r²SCAN without spin), with D3(BJ) added. From 64 choices of reacting atoms it relaxed 197 poses with the bonds half made, tried to climb from 39 of them to saddles, and drove the bonds from 20 other starts, and found 36 paths, repeats included. The choices were of these sorts: Sn goes to a bridging F of the same Zn atom; Sn goes to a bridging F that isn't bonded to that Zn atom. 5 of the lowest paths were then tried in DFT. The record gives one that runs downhill from the gas if there is one, and otherwise the lowest, preferring those without side reactions. Each saddle has a negative curvature in DFT, and was followed down on both sides. A lower path, or another reaction altogether, may exist. Any barrier between the gas and the path's start wasn't searched for in DFT. Where a path's products lie above its saddle, it was ranked mostly by their energy in the potential. The potential also searched for deeper bound states, from about 30 starts in which the ligand had already passed.", "zero_point_terms": "They are harmonic, from the vibrations of 15 atoms at and around the reacting bonds, with all the others held. None is given for a value whose free molecule isn't wholly among those atoms.", "warnings": "The optimiser's points go through the program's interface for dynamics, which can warn of a trajectory's energy whenever the search jumps to an unrelated structure. A real change of electronic state at a given structure shows against its single point, and is then listed as a doubt."}, "known_errors": ["This sort missed our check against the temperatures at which chlorosilanes begin to exchange Cl for F on fluoride powders, which tests only an order. Over 14 cases, the path's highest point over the free reagent in r²SCAN+rVV10 put 16 of 22 like pairs (73%) in the measured order, where the mark was 75% and chance gives 50%. No other reagent or sort of surface was tested. Si(CH₃)₄, which doesn't react, lay above SiCl₄ on 5 of the 5 fluorides that have both values, where the mark was 5 of 6. No single step's measured barrier was found.", "A search with twice the effort and another seed led DFT to a highest saddle or a product over 0.1 eV lower in 8 of 28 repeated cases (by up to 1.19 eV), and to another sort of outcome in 3. On bare oxides alone, it found a lower one in 4 of 7. A finer k-mesh changed 14 cases' energies by 0.003 eV on average (0.4% of their mean size), and by at most 0.01.", "Molecules and crystals passed our check of the changes between like cases, against measured or tabulated enthalpies, which include the vibrations that these energies lack. r²SCAN+rVV10's mean errors, with their shares of the enthalpies' mean size, were 0.17 eV (5%) for 19 sublimations of halides, 0.10 eV (9%) for 13 gaseous dimers and adducts, 0.31 eV (33%) for 9 gas reactions that each exchange two to four F for Cl (half of it from InF₃ alone) and 0.33 eV (35%) for 4 reactions that form gaseous acetylacetonates. In the first two groups its values mostly lie above the enthalpies. On r²SCAN+rVV10's structures the four shares were 4, 8, 50 and 52% in HSE06-D3(BJ); 11, 10, 39 and 46% in rev-vdW-DF2; 43, 42, 41 and 53% in RPBE; 4, 5, 35 and 24% in ωB97M-V.", "Energies are electronic ones, extrapolated to no smearing, with no zero-point, thermal or entropy terms and no spin–orbit coupling. They hold for this slab and coverage, and the slab's size wasn't varied for this case."], "doubts": ["Some of these results are doubtful; see the notes after them."], "reacting_bonds": {"site_and_mechanism": "Sn goes to a bridging F of the same Zn atom", "bonds_to_form": ["C154–Zn131", "Sn145–F139"], "bonds_to_break": ["Sn145–C154"], "bonds_free_to_break_or_stay": ["F139–Zn131"]}, "outcome": "One saddle was found on the path. This path's largest rise is from the path's end to the products apart. Off this path, a larger rise is the leaving molecule's desorption (with any later settling of the surface), after the exchange, from the most strongly bound state that a separate search found.", "values": [{"quantity": "barrier", "definition": "The energy of the saddle less that of the path's start.", "eV": {"r²SCAN+rVV10": 0.73, "HSE06-D3(BJ)": 0.94, "rev-vdW-DF2": 0.77, "RPBE": 1.2}, "agreement": "The slab's 3 methods with dispersion span 0.21 eV, or 29% of r²SCAN+rVV10's value.", "zero_point_term_to_add_eV": {"r²SCAN+rVV10": -0.03}}, {"quantity": "saddle's energy from the gas", "definition": "The energy of the saddle less that of the reactants apart. It's negative where the saddle lies below the gas's level.", "eV": {"r²SCAN+rVV10": 0.19, "HSE06-D3(BJ)": 0.39, "rev-vdW-DF2": 0.4, "RPBE": 1.68}, "agreement": "The slab's 3 methods with dispersion agree on the sign, and span 0.21 eV, or 111% of r²SCAN+rVV10's value. RPBE, without dispersion, has the same sign as r²SCAN+rVV10."}, {"quantity": "reverse barrier", "definition": "The energy of the saddle less that of the path's end.", "eV": {"r²SCAN+rVV10": 0.75, "HSE06-D3(BJ)": 0.81, "rev-vdW-DF2": 0.8, "RPBE": 0.99}, "agreement": "The slab's 3 methods with dispersion span 0.06 eV, or 8% of r²SCAN+rVV10's value.", "zero_point_term_to_add_eV": {"r²SCAN+rVV10": -0.03}}, {"quantity": "largest rise", "definition": "Each method's own largest rise from one state to a later one, between the reactants and the products, among the path's states that it calculated. In r²SCAN+rVV10 it's from the path's end to the products apart.", "eV": {"r²SCAN+rVV10": 1.01, "HSE06-D3(BJ)": 1.05, "rev-vdW-DF2": 0.79, "RPBE": 1.68}, "agreement": "The slab's 3 methods with dispersion span 0.26 eV, or 26% of r²SCAN+rVV10's value."}, {"quantity": "adsorption energy", "definition": "The energy of the path's start less that of the reactants apart. It's negative where the gas binds, before it reacts. Only places near the reacting sites were searched.", "eV": {"r²SCAN+rVV10": -0.54, "HSE06-D3(BJ)": -0.54, "rev-vdW-DF2": -0.37, "RPBE": 0.49}, "agreement": "The slab's 3 methods with dispersion agree on the sign, and span 0.17 eV, or 31% of r²SCAN+rVV10's value. RPBE, without dispersion, has the opposite sign to r²SCAN+rVV10."}, {"quantity": "reaction energy", "definition": "The energy of the products apart less that of the reactants apart. It's negative where the step releases energy. The surface after was relaxed from this path's end, and may not be in its lowest form.", "eV": {"r²SCAN+rVV10": 0.45, "HSE06-D3(BJ)": 0.51, "rev-vdW-DF2": 0.39, "RPBE": 0.55}, "agreement": "The slab's 3 methods with dispersion agree on the sign, and span 0.12 eV, or 27% of r²SCAN+rVV10's value. RPBE, without dispersion, has the same sign as r²SCAN+rVV10."}, {"quantity": "reaction energy before anything leaves", "definition": "The energy of the path's end less that of the reactants apart.", "eV": {"r²SCAN+rVV10": -0.56, "HSE06-D3(BJ)": -0.41, "rev-vdW-DF2": -0.4, "RPBE": 0.69}, "agreement": "The slab's 3 methods with dispersion agree on the sign, and span 0.16 eV, or 29% of r²SCAN+rVV10's value. RPBE, without dispersion, has the opposite sign to r²SCAN+rVV10."}, {"quantity": "desorption energy of what leaves", "definition": "The energy of the products apart less that of the path's end. It includes the surface's relaxation afterwards, and no barrier to it was searched for.", "eV": {"r²SCAN+rVV10": 1.01, "HSE06-D3(BJ)": 0.92, "rev-vdW-DF2": 0.79, "RPBE": -0.14}, "agreement": "The slab's 3 methods with dispersion agree on the sign, and span 0.22 eV, or 22% of r²SCAN+rVV10's value. RPBE, without dispersion, has the opposite sign to r²SCAN+rVV10."}, {"quantity": "reaction energy once the surface has settled", "definition": "The same equation's energy, with the surface after in the lowest form that a separate search found for the ligand on that atom. It was relaxed by DFT, at a cutoff of 570 eV throughout, and no path to it was calculated. This record's doubts don't cover that form. In that form the metal atom has moved by 4.5 Å, and the value includes that. In that form, 1 of the surface's own O has changed site. That state's energy includes this, on which the methods can differ much.", "eV": {"r²SCAN+rVV10": 0.1, "rev-vdW-DF2": 0.02, "RPBE": -0.02, "HSE06-D3(BJ)": 0.21}, "agreement": "The slab's 3 methods with dispersion agree on the sign, and span 0.19 eV."}, {"quantity": "energy of the deepest bound state that a separate search found", "definition": "From the reactants apart. The potential proposed it, and DFT relaxed it. The way into it wasn't calculated. In it the exchange is done, and the molecule that is to leave is still adsorbed. It has the bonds Zn131–C154 1.96, Zn132–F139 2.07, F139–Sn145 2.06, Sn145–C146 2.12, Sn145–C150 2.13 and Sn145–C158 2.14 Å.", "eV": {"r²SCAN+rVV10": -0.93, "HSE06-D3(BJ)": -0.73, "rev-vdW-DF2": -0.63, "RPBE": 0.7}, "agreement": "The slab's 3 methods with dispersion agree on the sign, and span 0.30 eV, or 32% of r²SCAN+rVV10's value. RPBE, without dispersion, has the opposite sign to r²SCAN+rVV10."}, {"quantity": "rise from that state", "definition": "The energy of the leaving gas and the surface after the step, less that state's. It is the leaving molecule's desorption (with any later settling of the surface), after the exchange, from the most strongly bound state that a separate search found. It matters only if the molecule reaches that state. The other values count from the path's own states.", "eV": {"r²SCAN+rVV10": 1.39, "HSE06-D3(BJ)": 1.24, "rev-vdW-DF2": 1.02, "RPBE": -0.14}, "agreement": "The slab's 3 methods with dispersion span 0.37 eV, or 27% of r²SCAN+rVV10's value. RPBE, without dispersion, has the opposite sign to r²SCAN+rVV10."}], "rate_constants": {"about": "log₁₀ of rates in s⁻¹ over one saddle at one site, by harmonic transition-state theory. Each takes its method's energies, and r²SCAN+rVV10's quantum vibrations of the atoms that the zero-point terms cover, with those under 50 cm⁻¹ raised to that. The spread is that of the methods with dispersion. It isn't the whole error, since tunnelling, other paths, anharmonic motion and the other atoms' entropy are left out. None is given where a barrier is too low for the theory, or from a molecule that the method binds by under 3kT. They haven't been checked against measurements, and aren't rates of growth or etching.", "tables": [{"of": "From the path's start over the saddle. The molecule can desorb instead, so this doesn't rank gases by how readily they react. The products lie above this saddle, so the whole step can be far slower.", "rates": [{"celsius": 150, "log10_per_second": {"r²SCAN+rVV10": 4.1, "HSE06-D3(BJ)": 1.6, "rev-vdW-DF2": 3.6, "RPBE": null}, "spread_in_decades": 2.5}, {"celsius": 250, "log10_per_second": {"r²SCAN+rVV10": 5.7, "HSE06-D3(BJ)": 3.7, "rev-vdW-DF2": 5.3, "RPBE": null}, "spread_in_decades": 2.0}, {"celsius": 350, "log10_per_second": {"r²SCAN+rVV10": 6.8, "HSE06-D3(BJ)": 5.2, "rev-vdW-DF2": 6.5, "RPBE": null}, "spread_in_decades": 1.6}]}, {"of": "Backwards from the path's end over the saddle. The molecule can desorb instead, so this doesn't rank gases by how readily they react.", "rates": [{"celsius": 150, "log10_per_second": {"r²SCAN+rVV10": 3.8, "HSE06-D3(BJ)": 3.1, "rev-vdW-DF2": 3.1, "RPBE": null}, "spread_in_decades": 0.7}, {"celsius": 250, "log10_per_second": {"r²SCAN+rVV10": 5.5, "HSE06-D3(BJ)": 4.9, "rev-vdW-DF2": 4.9, "RPBE": null}, "spread_in_decades": 0.6}, {"celsius": 350, "log10_per_second": {"r²SCAN+rVV10": 6.6, "HSE06-D3(BJ)": 6.1, "rev-vdW-DF2": 6.1, "RPBE": null}, "spread_in_decades": 0.5}]}]}, "states": {"about": "All of these are r²SCAN+rVV10's, unless a key names another method. An atom's number is its place in the cell, and a bonded neighbour is any atom within about 1.3 times the sum of the covalent radii, which at a saddle can be a mere contact. Energies count from the surface before the step, with any arriving gas far away. An imaginary wavenumber is from DFT's curvature along a direction that the optimiser's model gave, so its size is a lower limit. Stiff vibrations are the harmonic ones above 1300 cm⁻¹, of the atoms around the reacting bonds alone. A slab's gap and edges are those of the whole thin slab at its k-points, surface states and underside included, so they aren't the material's own. Where a molecule has no bound empty level, its LUMO is a state of its box. The dipole is the whole cell's, and is positive where its positive end is on top.", "in_order": [{"state": "the surface before the step", "is": "a minimum", "lengths_Å": {"F139–Zn131": 1.92}, "bonded_neighbours_Å": {"Zn131": "F139 1.92, F144 1.94, F122 2.08, F107 2.23, O117 2.01", "F139": "Zn131 1.92, Zn136 1.95"}, "bader_charges_e": {"Zn131": 1.46, "F139": -0.74}, "gap_eV": {"r²SCAN+rVV10": 1.79, "HSE06-D3(BJ)": 3.08}, "band_edges_from_the_vacuum_eV": {"r²SCAN+rVV10": {"highest_filled": -7.93, "lowest_empty": -6.14}, "HSE06-D3(BJ)": {"highest_filled": -8.88, "lowest_empty": -5.8}}, "dipole_e_Å": -0.04}, {"state": "the arriving gas", "is": "a molecule of SnC₄H₁₂", "lengths_Å": {"Sn145–C154": 2.15}, "stiff_vibrations_per_cm": [1456, 1458, 3042, 3126, 3127], "bonded_neighbours_Å": {"Sn145": "C154 2.15, C158 2.15, C150 2.15, C146 2.15", "C154": "H155 1.09, H156 1.09, H157 1.09, Sn145 2.15"}, "bader_charges_e": {"Sn145": 1.61, "C154": -0.39}, "homo_lumo_gap_eV": {"r²SCAN+rVV10": 6.35, "HSE06-D3(BJ)": 6.59}}, {"state": "the path's start", "is": "a minimum", "energy_eV": -0.54, "lengths_Å": {"C154–Zn131": 3.53, "Sn145–F139": 3.35, "Sn145–C154": 2.16, "F139–Zn131": 1.93}, "stiff_vibrations_per_cm": [1453, 1462, 3020, 3113, 3122], "bonded_neighbours_Å": {"Zn131": "F139 1.93, F144 1.94, F122 2.09, F107 2.22, O117 2.02", "F139": "Zn131 1.93, Zn136 1.95", "Sn145": "C150 2.15, C146 2.16, C158 2.16, C154 2.16", "C154": "H155 1.09, H157 1.09, H156 1.09, Sn145 2.16"}, "bader_charges_e": {"Zn131": 1.46, "F139": -0.75, "Sn145": 1.62, "C154": -0.4, "sum over the atoms from the gas": 0.05}, "gap_eV": {"r²SCAN+rVV10": 0.91, "HSE06-D3(BJ)": 1.75}, "dipole_e_Å": 0.15}, {"state": "the saddle", "is": "a saddle", "energy_eV": 0.19, "lengths_Å": {"C154–Zn131": 2.04, "Sn145–F139": 2.36, "Sn145–C154": 2.77, "F139–Zn131": 2.23}, "angles_deg": {"Sn145–C154–Zn131": 77, "F139–Zn131–C154": 81, "C154–Sn145–F139": 65, "Zn131–F139–Sn145": 83}, "imaginary_wavenumber_per_cm": 80, "stiff_vibrations_per_cm": [1435, 1462, 3000, 3064, 3111], "bonded_neighbours_Å": {"Zn131": "F144 2.02, F139 2.23, C154 2.04, O117 2.05", "F139": "Zn136 1.92, Zn131 2.23, Sn145 2.36", "Sn145": "C158 2.13, C146 2.14, C150 2.15, F139 2.36", "C154": "H157 1.09, H155 1.09, H156 1.10, Zn131 2.04"}, "bader_charges_e": {"Zn131": 1.25, "F139": -0.79, "Sn145": 1.73, "C154": -0.41}, "gap_eV": {"r²SCAN+rVV10": 1.54, "HSE06-D3(BJ)": 2.5}, "dipole_e_Å": 0.73}, {"state": "the path's end", "is": "a minimum", "energy_eV": -0.56, "lengths_Å": {"C154–Zn131": 1.93, "Sn145–F139": 2.06, "Sn145–C154": 3.95, "F139–Zn131": 2.89}, "stiff_vibrations_per_cm": [1452, 1462, 3021, 3106, 3123], "bonded_neighbours_Å": {"Zn131": "F144 1.93, C154 1.93, O117 2.03", "F139": "Zn136 1.97, Sn145 2.06", "Sn145": "F139 2.06, C146 2.13, C158 2.13, C150 2.13", "C154": "H157 1.09, H156 1.09, H155 1.09, Zn131 1.93"}, "bader_charges_e": {"Zn131": 1.06, "F139": -0.77, "Sn145": 1.78, "C154": -0.32}, "gap_eV": {"r²SCAN+rVV10": 1.73, "HSE06-D3(BJ)": 2.64}, "dipole_e_Å": 0.8, "other_bonds_since_the_reactants": "F107–Zn136 formed, and F107–Zn131 and F122–Zn131 parted"}, {"state": "the surface after the step", "is": "a minimum", "lengths_Å": {"C154–Zn131": 1.95}, "stiff_vibrations_per_cm": [1476, 1494, 2901, 3004, 3086], "bonded_neighbours_Å": {"Zn131": "C154 1.95, F144 1.96, O117 1.99", "C154": "H156 1.09, H155 1.10, H157 1.11, Zn131 1.95"}, "bader_charges_e": {"Zn131": 1.15, "C154": -0.38}, "gap_eV": {"r²SCAN+rVV10": 1.8, "HSE06-D3(BJ)": 2.97}, "band_edges_from_the_vacuum_eV": {"r²SCAN+rVV10": {"highest_filled": -7.8, "lowest_empty": -5.99}, "HSE06-D3(BJ)": {"highest_filled": -8.64, "lowest_empty": -5.67}}, "dipole_e_Å": 0.06, "other_bonds_since_the_reactants": "F107–Zn136 formed, and F107–Zn131 parted"}, {"state": "the leaving gas", "is": "a molecule of SnC₃H₉F", "lengths_Å": {"Sn145–F139": 1.95}, "bonded_neighbours_Å": {"F139": "Sn145 1.95", "Sn145": "F139 1.95, C146 2.14, C158 2.14, C150 2.14"}, "bader_charges_e": {"F139": -0.76, "Sn145": 1.84}, "homo_lumo_gap_eV": {"r²SCAN+rVV10": 6.48, "HSE06-D3(BJ)": 6.86}}]}, "structures": {"about": "Positions in Å of the reacting groups and the atoms that hold them, with the vacuum along +z. The minima and saddles are r²SCAN+rVV10's. The slab is periodic in its plane, so two bonded atoms may be printed a cell apart.", "the path's start": "F107 -1.10 4.81 15.83; O117 0.61 7.14 16.28; F122 1.86 4.48 16.87; Zn131 0.18 5.57 17.47; Zn136 -1.41 2.38 17.67; F139 -0.90 4.17 18.24; F144 1.06 6.64 18.83; Sn145 -2.37 4.73 21.19; C146 -0.46 3.73 21.28; H147 -0.50 2.80 20.71; H148 0.31 4.38 20.86; H149 -0.21 3.50 22.31; C150 -2.95 5.39 23.16; H151 -3.92 5.87 23.13; H152 -2.99 4.54 23.84; H153 -2.22 6.11 23.54; C154 -2.28 6.42 19.85; H155 -2.90 7.26 20.18; H156 -1.26 6.78 19.73; H157 -2.66 6.06 18.89; C158 -3.88 3.41 20.39; H159 -3.75 2.39 20.75; H160 -4.88 3.76 20.65; H161 -3.80 3.41 19.30", "the saddle": "F107 -1.11 4.74 15.92; O117 0.65 7.20 16.34; F122 1.79 4.54 16.87; Zn131 0.03 5.88 17.77; Zn136 -1.40 2.24 17.60; F139 -0.75 3.87 18.37; F144 1.59 6.54 18.87; Sn145 -0.09 4.57 20.53; C146 1.67 3.47 20.01; H147 1.42 2.62 19.38; H148 2.35 4.14 19.50; H149 2.14 3.12 20.93; C150 0.43 6.18 21.85; H151 -0.46 6.60 22.32; H152 1.09 5.78 22.62; H153 0.96 6.94 21.29; C154 -1.44 6.49 19.05; H155 -1.44 6.52 20.15; H156 -1.42 7.56 18.82; H157 -2.40 6.07 18.76; C158 -1.88 3.56 21.12; H159 -1.97 3.59 22.21; H160 -2.73 4.09 20.68; H161 -1.88 2.53 20.77", "the path's end": "F107 -1.26 4.33 16.02; O117 0.61 7.22 16.38; F122 2.47 4.14 17.12; Zn131 -0.22 6.44 18.06; Zn136 -1.49 2.47 17.36; F139 -0.80 3.70 18.74; F144 1.41 6.92 18.97; Sn145 -0.37 2.98 20.62; C146 0.58 1.13 20.21; H147 -0.09 0.49 19.65; H148 1.48 1.33 19.63; H149 0.86 0.64 21.15; C150 0.99 4.52 21.21; H151 0.47 5.40 21.59; H152 1.66 4.14 21.98; H153 1.58 4.82 20.34; C154 -1.82 6.35 19.15; H155 -1.49 5.99 20.12; H156 -2.23 7.36 19.28; H157 -2.61 5.69 18.79; C158 -2.33 3.03 21.45; H159 -2.30 3.28 22.51; H160 -2.89 3.80 20.92; H161 -2.81 2.07 21.29", "the deeper bound state": "O117 0.63 7.19 16.31; F122 1.67 4.67 16.55; Zn131 0.22 5.80 17.69; Zn132 4.56 2.91 17.57; F139 3.13 4.03 18.56; F144 1.34 6.89 18.90; Sn145 3.50 4.52 20.52; C146 4.46 6.41 20.31; H147 4.35 6.72 19.26; H148 3.96 7.14 20.93; H149 5.51 6.35 20.57; C150 4.50 2.81 21.30; H151 4.11 2.58 22.29; H152 4.31 1.97 20.63; H153 5.57 2.99 21.35; C154 -0.91 4.53 18.65; H155 -0.31 3.61 18.73; H156 -1.11 4.81 19.68; H157 -1.92 4.37 18.22; C158 1.48 4.60 21.23; H159 0.97 5.45 20.78; H160 0.97 3.67 20.99; H161 1.51 4.72 22.31"}, "notes_on_the_results": {"doubts": ["This path leaves the surface 0.35 eV above its lowest form, so its reaction energy, and any rise to its products, overstate what the exchange has to cost once the metal atom can move."]}, "run_times": ["search for a molecule's low forms with the learned potential OrbMol-v2, 2 runs (14 to 17 atoms): 22 to 56 s each on 8 vCPUs (AMD EPYC, Intel Xeon).", "search for the step's paths with the learned potential PET-MAD and D3(BJ) (161 atoms): 5,841 s on 16 vCPUs (AMD EPYC).", "r²SCAN+rVV10 relaxation, with the learned potential PET-MAD choosing the steps, 14 runs (144 to 161 atoms): 44 to 378 s each on 16 vCPUs (AMD EPYC, AMD EPYC 9755, Intel Xeon).", "r²SCAN+rVV10 single point, with a search for lower electronic states, 17 runs (144 to 161 atoms): 81 to 229 s each on 16 vCPUs (AMD EPYC, AMD EPYC 9755, Intel Xeon).", "r²SCAN+rVV10 relaxation of a molecule in the DFT code, with the learned potential PET-MAD choosing the steps, 3 runs (14 to 17 atoms): 30 to 63 s each on 8 vCPUs (AMD EPYC, Intel Xeon).", "r²SCAN+rVV10 single point of a molecule in the DFT code, with a search for lower electronic states, 5 runs (14 to 17 atoms): 34 to 160 s each on 8 vCPUs (AMD EPYC, AMD EPYC 9755, Intel Xeon).", "r²SCAN+rVV10 search for saddles and their ends in the DFT code, with the learned potential PET-MAD choosing the steps (161 atoms): 2,009 s on 16 vCPUs (Intel Xeon).", "rev-vdW-DF2 single point of a molecule in the DFT code, with a search for lower electronic states, 4 runs (14 to 17 atoms): 29 to 119 s each on 8 vCPUs (AMD EPYC, AMD EPYC 9755, Intel Xeon).", "RPBE single point of a molecule in the DFT code, with a search for lower electronic states, 4 runs (14 to 17 atoms): 22 to 65 s each on 8 vCPUs (AMD EPYC 9755, Intel Xeon).", "HSE06-D3(BJ) single point of a molecule in the DFT code, with a search for lower electronic states, 2 runs (14 to 17 atoms): 38 to 59 s each on 8 vCPUs (AMD EPYC, Intel Xeon).", "rev-vdW-DF2 single point, with a search for lower electronic states, 4 runs (144 to 161 atoms): 48 to 156 s each on 16 vCPUs (AMD EPYC, Intel Xeon).", "RPBE single point, with a search for lower electronic states, 4 runs (144 to 161 atoms): 33 to 99 s each on 16 vCPUs (AMD EPYC).", "HSE06-D3(BJ) single point, with a search for lower electronic states, 3 runs (144 to 161 atoms): 15 to 26 s each on one H100.", "rev-vdW-DF2 single points on 4 structures in the DFT code, with a search for lower electronic states (161 atoms): 405 s on 16 vCPUs (Intel Xeon).", "RPBE single points on 4 structures in the DFT code, with a search for lower electronic states (161 atoms): 493 s on 16 vCPUs (Intel Xeon).", "HSE06-D3(BJ) single points on 4 structures in the DFT code, with a search for lower electronic states (161 atoms): 80 s on one H100.", "r²SCAN+rVV10 force constants by finite differences in the DFT code, 5 runs (144 to 161 atoms): 563 to 2,436 s each on 16 vCPUs (AMD EPYC, Intel Xeon).", "r²SCAN+rVV10 force constants by finite differences in the DFT code, 2 runs (14 to 17 atoms): 193 to 300 s each on 8 vCPUs (Intel Xeon).", "search for bound states with the learned potential PET-MAD and D3(BJ) (161 atoms): 391 s on 16 vCPUs (AMD EPYC).", "ωB97M-V single point, with a search for lower electronic states (161 atoms): 41 s on one H100.", "search for low forms with the learned potential PET-MAD and D3(BJ), 4 runs (141 to 147 atoms): 1,595 to 4,819 s each on 16 vCPUs (AMD EPYC).", "search for low forms with the learned potential PET-MAD and D3(BJ) (144 atoms): 1,918 s on 32 vCPUs (AMD EPYC).", "HSE06-D3(BJ) single point, with a search for lower electronic states (144 atoms): 15 s on one H200.", "ωB97M-V single point, with a search for lower electronic states (144 atoms): 29 s on one H200.", "r²SCAN+rVV10 relaxation of a molecule in the DFT code, with the learned potential OrbMol-v2 choosing the steps, 2 runs (14 to 17 atoms): 38 to 69 s each on 16 vCPUs (AMD EPYC, Intel Xeon).", "HSE06-D3(BJ) single point of a molecule in the DFT code, with a search for lower electronic states, 2 runs (14 to 17 atoms): 37 to 43 s each on 16 vCPUs (AMD EPYC, Intel Xeon).", "ωB97M-V single point of a molecule in the DFT code, with a search for lower electronic states, 2 runs (14 to 17 atoms): 141 to 197 s each on 16 vCPUs (AMD EPYC, Intel Xeon)."]}